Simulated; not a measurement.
{"formula": "CaZrO3", "space_group": "R-3c", "property": "surface energy and band edges", "of": {"face": "(1 0 -1 1)", "terminations": ["CaO, with O at 0.45 Å beneath it as cut", "O, with Zr at 0.71 Å beneath it as cut"]}, "method": {"name": "r²SCAN on a slab, with HSE06 for the band edges that are marked so", "program": "dft", "known_error": "In our tests on ten faces, ionisation energies were on average 0.4 eV off in HSE06 and 0.8 in r²SCAN, and up to 1.1 and 1.7 too low (MgO), and seven faces' affinities 0.3 and 0.4 eV off on average, and up to 0.9 and 1.2; the surface energy is untested."}, "notes": ["The band edges are the crystal's own, and leave out the face's states in the gap, which either side may hold.", "The cut breaks 17.7 Ca–O (2.30 to 2.91 Å) and 10.6 Zr–O (2.09 Å) bonds per nm², for the two new faces together.", "The slab's two sides differ, so its energy and stress are their means, and any pair of numbers is in the order of the terminations.", "The slab is bare and stoichiometric. A learned potential (PET-OMat) chose its cut and starting positions, from which r²SCAN relaxed it, with its middle held. A reconstruction may have been missed.", "The remaining notes are on the crystal's structure and ground state.", "The gap in r²SCAN is typically 20 to 30% too narrow, by our tests."], "caution": "Some of these results are doubtful; see the notes after them.", "structure": {"cell": {"a": 5.706, "c": 13.996}, "sites": [["Ca", "6a", 0, 0, 0.25], ["Zr", "6b", 0, 0, 0], ["O", "18e", 0.4031, 0, 0.25]], "relaxed_in": "r²SCAN", "starting_structure": "a calculated one from the Open Quantum Materials Database", "slab": {"atoms": 50, "thickness_A": 23.3, "surface_cell": {"a": 5.71, "b": 5.71, "gamma": 120.0}}}, "values": {"mean_surface_energy_J_per_m2": 1.6, "ionisation_energy_eV": [6.28, 6.91], "electron_affinity_eV": [1.82, 2.44], "ionisation_energy_hse06_eV": [7.05, 7.61], "electron_affinity_hse06_eV": [1.54, 2.1], "filled_surface_states_above_valence_top_eV": 0.44, "mean_tensile_surface_stress_averaged_over_directions_N_per_m": -0.6, "outer_atoms_move_out_from_slab_middle_A": [{"Ca": -0.25, "O": -0.68}, {"O": 0.03}]}, "ground_state": {"method": "r²SCAN", "program": "dft", "energy_above_hull_meV_per_atom": 35, "magnetic_order": "none"}, "notes_on_the_results": {"notes": ["Relaxing forms new Ca–O bonds of 2.15 Å in place of severed ones.", "It moves O atoms by up to 1.3 Å, so the values are of a face that has rearranged, and may no longer end as it was cut.", "Relaxed in a learned potential, the crystal itself gains a little by distorting, which may have lowered this surface energy by up to 0.15 J/m².", "Another cut of this face, which the learned potential puts about as low or lower, wasn't calculated to the end or failed a check.", "The remaining notes are on the crystal's structure and ground state.", "The crystal lies 35 meV per atom above another structure of this formula, a measured one (COD 1532747) in space group Pnma."]}, "run_times": {"this_property": ["The learned potential PET-OMat, first guess at the structure, which DFT may not use (10 atoms): 15 s on 4 vCPUs (Intel Xeon).", "The learned potential PET-OMat, screening and relaxations of candidate slabs, 3 runs (at most 128 atoms): from 47 s (1 face) to 10 min (14 faces) on 16 vCPUs (AMD EPYC), summing to 13 min.", "r²SCAN single point, 10 runs (cell with vacuum): from 18 s (40 atoms, 12 k-points) to 94 s (100 atoms, 12 k-points) on 16 vCPUs (Intel Xeon), summing to 7.5 min.", "r²SCAN single point, 7 runs: from 7 s (10 atoms, 96 k-points) to 50 s (30 atoms, 16 k-points, cell with vacuum) on 4 vCPUs (Intel Xeon), summing to 2.9 min.", "r²SCAN relaxation in a fixed cell, 8 runs (cell with vacuum): from 13 s (30 atoms, 9 k-points, 6 steps) to 2.4 min (100 atoms, 6 k-points, 9 steps) on 16 vCPUs (Intel Xeon), summing to 5.5 min.", "r²SCAN single point with band energies, 4 runs (cell with vacuum): from 74 s (60 atoms, 12 k-points, bands at 22 k-points) to 3.3 min (50 atoms, 16 k-points, bands at 28 k-points) on 16 vCPUs (Intel Xeon), summing to 7.6 min.", "r²SCAN single point with band energies, 2 runs (10 atoms, bands at 1 k-point): 6 s (4×4×4 k-mesh) and 7 s (50 k-points) on 4 vCPUs (Intel Xeon).", "HSE06 single point with band energies (10 atoms, 50 k-points, bands at 1 k-point): 8 s on 16 vCPUs (Intel Xeon).", "HSE06 single point, 3 runs (cell with vacuum): from 31 s (30 atoms, 9 k-points) to 4.3 min (60 atoms, 6 k-points) on 16 vCPUs (Intel Xeon), summing to 5.9 min.", "Together these used 11 vCPU-hours.", "These runs were for 4 cuts of its faces together."]}}